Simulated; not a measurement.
{"formula": "Na3V(SO4)3", "space_group": "P-1", "property": "surface energy and band edges", "of": {"face": "(1 -1 0)", "termination": "O, with Na at 0.55 Å and O at 0.99 Å beneath it as cut"}, "method": {"name": "r²SCAN+U (U = 1 eV on V) on a slab", "program": "dft"}, "notes": ["The cut isn't flat, but goes round some atoms.", "The cut breaks 22.6 Na–O (2.30 to 2.91 Å) bonds per nm², for the two new faces together.", "In the slab, the orbitals that have a U started from the crystal's own filling. The free atoms were slightly shaken. The outer ions' other fillings weren't searched, and one may lie lower.", "The slab is bare and stoichiometric. A learned potential (PET-OMat) chose its cut and starting positions, from which r²SCAN+U relaxed it, with its middle held.", "The remaining notes are on the crystal's structure and ground state.", "In our tests on oxides, the gap in r²SCAN with a U missed measured ones by 0.5 eV on average, and was about as often too wide as too narrow.", "r²SCAN+U can choose the wrong magnetic order, or give one to a crystal that really has none.", "With a U, an order of the d orbitals can distort a crystal far more than it really does."], "caution": "Some of these results are doubtful; see the notes after them.", "structure": {"cell": {"a": 8.141, "b": 8.339, "c": 8.416, "alpha": 106.9, "beta": 107.84, "gamma": 107.6}, "sites": [["Na", "2i", 0.1288, 0.2676, 0.6489], ["Na", "2i", 0.2565, 0.6437, 0.113], ["Na", "2i", 0.3691, 0.8983, 0.7402], ["V", "1a", 0, 0, 0], ["V", "1h", 0.5, 0.5, 0.5], ["S", "2i", 0.0431, 0.396, 0.2584], ["S", "2i", 0.2525, 0.0406, 0.3955], ["S", "2i", 0.4172, 0.2836, 0.0724], ["O", "2i", 0.0165, 0.758, 0.9235], ["O", "2i", 0.0255, 0.6766, 0.6258], ["O", "2i", 0.0264, 0.4731, 0.7873], ["O", "2i", 0.0631, 0.9947, 0.2495], ["O", "2i", 0.2087, 0.9849, 0.5332], ["O", "2i", 0.2585, 0.4962, 0.3442], ["O", "2i", 0.2756, 0.1185, 0.071], ["O", "2i", 0.3235, 0.3771, 0.9835], ["O", "2i", 0.3566, 0.952, 0.3193], ["O", "2i", 0.3661, 0.2479, 0.4885], ["O", "2i", 0.45, 0.5924, 0.7266], ["O", "2i", 0.471, 0.7861, 0.0123]], "relaxed_in": "r²SCAN+U (U = 1 eV on V)", "starting_structure": "a measured one from the Crystallography Open Database", "slab": {"atoms": 76, "thickness_A": 13.3, "surface_cell": {"a": 8.42, "b": 9.1, "gamma": 112.6}}}, "values": {"surface_energy_J_per_m2": null, "ionisation_energy_eV": null, "electron_affinity_eV": null}, "ground_state": {"method": "r²SCAN+U", "program": "dft", "energy_above_hull_meV_per_atom": 0, "magnetic_order": "ferromagnetic", "kind_of_order_is_decided_in_this_method": false}, "notes_on_the_results": {"notes": ["The slab, or the cell that it's set against, may not have kept the crystal's state of spins and orbitals. So its figures are unreliable, and none is given as a value.", "The remaining notes are on the crystal's structure and ground state.", "The crystal's relaxation began in space group R-3 with 38 atoms in the primitive cell, and didn't keep that symmetry.", "The magnetic order is undecided, since the lowest states are too close to rank with confidence.", "The gap depends on the order: in r²SCAN+U and on the same k-points, another state, with opposed spins and no net moment, has a gap that is 0.07 eV wider."], "on_the_method": {"known_error": "None applies, since it gives no value."}}, "run_times": {"this_property": ["The learned potential PET-OMat, first guess at the structure, which DFT may not use (38 atoms): 21 s on 4 vCPUs (AMD EPYC).", "The learned potential PET-OMat, screening and relaxations of candidate slabs, 4 runs: from 5.5 min (at most 96 atoms, 1 face) to 25 min (at most 200 atoms, 11 faces) on 16 vCPUs (AMD EPYC), summing to 43 min.", "r²SCAN+U relaxation in a fixed cell, 7 runs (spin-polarised): from 68 s (38 atoms, 36 k-points, 7 steps) to 4.8 min (114 atoms, 4 k-points, cell with vacuum, 15 steps) on 16 vCPUs, summing to 19 min.", "r²SCAN+U single point, 7 runs (spin-polarised): from 15 s (38 atoms, 36 k-points) to 2.4 min (114 atoms, 9 k-points, cell with vacuum) on 16 vCPUs, summing to 6.4 min.", "r²SCAN+U single point with band energies, 2 runs (spin-polarised): 12 s (38 atoms, 3×3×3 k-mesh, bands at 1 k-point) and 4.3 min (114 atoms, 9 k-points, bands at 17 k-points, cell with vacuum) on 16 vCPUs.", "HSE06 single point with band energies (38 atoms, 3×3×3 k-mesh, bands at 2 k-points, spin-polarised): 3.9 min on 32 vCPUs (Intel Xeon).", "Together these used 22 vCPU-hours.", "These runs were for 3 cuts of its faces together."]}}